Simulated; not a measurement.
{"formula": "Fe2TiGa", "space_group": "Fm-3m", "property": "a calculation that gave no result", "of": {"calculation": "a search for hops in a learned potential", "settings": {"ion": "Fe", "by": "vacancy"}}, "method": {"name": "a search for hops in a learned potential, for the crystal as relaxed in r²SCAN", "program": "UPET 0.3.1, and the DFT code"}, "notes": ["The remaining notes are on the crystal's structure and ground state.", "r²SCAN puts the magnetic metals Cr, Fe and Co too low in energy beside many of their compounds, so one that has been made can seem unstable, most of all where that element is among its competing phases.", "r²SCAN can give a metal moments that are too large, or that the real one lacks, and can choose the wrong order."], "caution": "The crystal's structure or ground state is in some doubt; see the notes after the results.", "structure": {"cell": {"a": 5.962}, "sites": [["Fe", "8c", 0.25, 0.25, 0.25], ["Ti", "4a", 0, 0, 0], ["Ga", "4b", 0.5, 0.5, 0.5]], "relaxed_in": "r²SCAN", "starting_structure": "a measured one from the Crystallography Open Database"}, "ground_state": {"method": "r²SCAN", "program": "dft", "energy_above_hull_meV_per_atom": 103, "magnetic_order": "ferrimagnetic"}, "notes_on_the_results": {"notes": ["No barrier is given for Fe by vacancies, since the lowest path that was found between Fe's own sites needs a hop of 2.98 Å, while Ga's lie 2.58 Å from them, so that a cycle of jumps through those, which isn't tried, may be lower. So DFT had no sound path to calculate. The search ran in the learned potential PET-OMat, in a supercell of 64 atoms that repeats every 10.3 Å, with the crystal's lattice held. The vacancy and its saddles were then relaxed again in a cell of 256 atoms (16.9 Å), whose energies are given. Energies are counted from the vacancy's lowest form. The lowest hop is one of 2.98 Å along ⟨100⟩, with its saddle at 1.99 eV. Of 2 candidate hops, 1 was followed to a saddle. As the potential relaxes them, without DFT, the hops that it followed to a saddle cross the crystal in all three directions at 1.99 eV, which fails a check and may be far off. That figure doesn't count as a value. Every barrier, place, length and energy here, but the perfect crystal's, comes from structures that the learned potential relaxed and DFT didn't. Within one search, any second potential only recalculates the energies, with no atom moved, and its figures aren't given here.", "The remaining notes are on the crystal's structure and ground state.", "Its volume ends 6% larger than in the measured structure from which it began, which is beyond the usual error."]}, "run_times": {"this_calculation": ["The learned potential PET-OMat, relaxations and nudged elastic bands for a vacancy's hops, then single points of the smaller cell in MACE-MPA-0 (63 atoms, at least 1 path, minima and saddles relaxed again with 255 atoms): 59 s on 16 vCPUs (Intel Xeon)."]}}